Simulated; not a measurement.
{"formula": "La3Zn4Sn4", "space_group": "C2/m", "property": "Bader charges", "method": {"name": "r²SCAN, with Bader's analysis of the density", "program": "our DFT code", "known_error": "In our tests on over 100 crystals, our DFT code's and VASP's mean charges of an element differed by 0.01 e in the median, and by about 0.3 e at most, in perchlorates, where our DFT code's match a calculation with all the electrons."}, "notes": ["Sites are numbered by element in the order of the structure's list, and are given only where an element's atoms differ by 0.05 e or more.", "A Bader charge is not an oxidation state: in a salt it's usually smaller, and in an alloy it also counts how the atoms share the space.", "Our own script averages the atoms' charges, and gives any maximum of the density on a bond between two like atoms of a non-metal or metalloid to those atoms.", "Electrons between the atoms, as in an electride, count as an atom's unless the density has a maximum there.", "The values leave out spin–orbit coupling."], "structure": {"cell": {"a": 27.044, "b": 4.539, "c": 4.546, "beta": 99.66}, "sites": [["La", "2a", 0, 0, 0], ["La", "4i", 0.3509, 0, 0.8354], ["Zn", "4i", 0.0954, 0, 0.4906], ["Zn", "4i", 0.2503, 0, 0.2783], ["Sn", "4i", 0.1923, 0, 0.72], ["Sn", "4i", 0.4472, 0, 0.3976]], "relaxed_in": "r²SCAN", "starting_structure": "a calculated one from the Alexandria database"}, "values": {"mean_charges_e": {"La": 1.44, "Zn": -0.29, "Sn": -0.79}, "charges_of_unlike_sites_e": {"Zn1": -0.49, "Zn2": -0.08, "Sn1": -0.74, "Sn2": -0.84}, "mean_basin_volumes_Å3": {"La": 24.7, "Zn": 19.8, "Sn": 30.5}}, "ground_state": {"method": "r²SCAN", "program": "our DFT code", "energy_above_hull_meV_per_atom": 28, "magnetic_order": "none"}, "notes_on_the_results": {"notes": ["The remaining notes are on the crystal's structure and ground state.", "The crystal's relaxation began in space group P-1 with 11 atoms in the primitive cell, and ended within 0.03 Å of the higher symmetry of space group C2/m."]}, "run_times": {"this_property": ["Our DFT code, r²SCAN single point with Bader charges (11 atoms, 384 k-points): 38 s on 16 vCPUs (AMD EPYC)."]}}